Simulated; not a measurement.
{"formula": "Na4SnGe2S6", "space_group": "C2", "property": "relaxed structure and formation energy", "method": {"name": "r²SCAN", "program": "dft", "known_error": "On compounds other than oxides and halides in our tests, it missed measured formation enthalpies by 0.06 eV per atom and volumes by 1.6% on average. Its competing phases and elements may have used any of our builds. Put on one zero, their energies agreed within 0.13 meV per atom in nine of ten, but about one magnetic run in fifty ended in another state."}, "notes": ["A learned potential took the relaxation's first steps, and DFT finished it. No distortion of lower symmetry was looked for, except any that an order of spins or orbitals brings, so the crystal may be unstable against one.", "The values with spin–orbit coupling rest on a further run, with no atom moved. All the others leave it out.", "The hull is built from a list of measured and predicted phases of these elements, in the same method. Most of those were relaxed by a learned potential and then loosely by DFT, which in a few left the potential's cell as it was.", "A label such as Na1 counts that element's sites, in the structure's order.", "Our list of phases has no other structure of this formula, so none was compared.", "The relaxed crystal is itself among the listed phases, one from the Materials Project.", "The gap in r²SCAN is typically 20 to 30% too narrow, by our tests."], "values": {"formation_energy_eV_per_atom": -0.949, "energy_above_hull_meV_per_atom": 8, "cohesive_energy_eV_per_atom": 3.49, "band_gap_eV": 2.17, "gap_is_direct": false, "least_direct_gap_eV": 2.28, "density_g_per_cm3": 3.01, "volume_Å3_per_atom": 23.23, "magnetic_order": "none", "formation_energy_with_spin_orbit_eV_per_atom": -0.947, "band_gap_with_spin_orbit_eV": 2.14, "least_direct_gap_with_spin_orbit_eV": 2.25, "dimensions_of_bonding": 3, "is_polar": true, "nearest_neighbours_Å": {"Ge–S": 2.21, "Sn–S": 2.73, "Na–S": 2.86}, "neighbours": {"Na1 and Na2": "6 S at 2.86 to 3.02 Å [NaS₆ octahedron, angles 79 to 105°]", "Na3": "6 S (2 at 2.95, 2 at 2.96 and 2 at 3.11 Å) [NaS₆ octahedron, angles 83 to 103°]", "Na4": "6 S (2 at 2.95, 2 at 3.05 and 2 at 3.25 Å) [NaS₆ octahedron, uneven bonds, angles 85 to 97°]", "Sn": "6 S (2 at 2.73, 2 at 2.89 and 2 at 3.08 Å) [SnS₆ octahedron, uneven bonds, angles 81 to 96°]", "Ge": "3 S (1 at 2.21, 1 at 2.23 and 1 at 2.25 Å) and 1 Ge at 2.40 Å [GeS₃, with angles of 109 and 112°]", "S1 and S3": "1 Ge at 2.23 to 2.25 Å, 1 Sn at 2.73 to 2.89 Å and 4 Na at 2.90 to 3.25 Å", "S2": "1 Ge at 2.21 Å, 4 Na at 2.86 to 2.96 Å and 1 Sn at 3.08 Å"}, "shortest_distances_of_other_pairs_Å": {"Na–Ge": 3.39, "Sn–Ge": 3.4, "Na–Sn": 3.82, "Na–Na": 3.92}, "lowest_mixture_of_other_formulas": [{"formula": "Na4Ge2S5", "space_group": "P-1", "share_of_atoms": 0.846, "formation_energy_eV_per_atom": -1.043, "structure_is_by_analogy": true}, {"formula": "SnS", "space_group": "Pnma", "share_of_atoms": 0.154, "formation_energy_eV_per_atom": -0.488, "structure_is_from": "the Materials Project"}], "energy_above_that_mixture_meV_per_atom": 8}, "measured": ["Measured on Na8Sn2(Ge2S6)2 (monoclinic): band gap 2.06 eV.", "Measured on Na8Sn2(Ge2S6)2 (monoclinic): density 3.054 g/cm³ (calculated from X-ray cell)."], "structure": {"cell": {"a": 6.89, "b": 11.91, "c": 7.661, "beta": 106.12}, "sites": [["Na", "2a", 0, 0, 0], ["Na", "2a", 0, 0.3314, 0], ["Na", "2b", 0, 0.1515, 0.5], ["Na", "2b", 0, 0.494, 0.5], ["Sn", "2a", 0, 0.6525, 0], ["Ge", "4c", 0.0619, 0.822, 0.6624], ["S", "4c", 0.2102, 0.8136, 0.2305], ["S", "4c", 0.2373, 0.9775, 0.7451], ["S", "4c", 0.2499, 0.6696, 0.755]], "relaxed_in": "r²SCAN", "before_relaxation": {"source": "a calculated one from the Materials Project", "space_group": "C2", "cell": {"a": 6.952, "b": 11.937, "c": 7.767, "beta": 106.94}, "sites": [["Na", "2a", 0, 0, 0], ["Na", "2a", 0, 0.3278, 0], ["Na", "2b", 0, 0.1572, 0.5], ["Na", "2b", 0, 0.4934, 0.5], ["Sn", "2a", 0, 0.6553, 0], ["Ge", "4c", 0.0595, 0.8268, 0.6636], ["S", "4c", 0.2146, 0.8198, 0.2352], ["S", "4c", 0.2407, 0.9822, 0.7504], ["S", "4c", 0.2425, 0.6708, 0.7541]]}}, "notes_on_the_results": {"notes": ["Through their 6 S, Na1 and Na2 each share edges with 7 Na, 3 Sn and 2 Ge, and corners with 4 Na (Na–S–Na 169 to 178°) and 2 Ge. Through their 6 S, Na3 and Na4 each share edges with 7 Na and 2 Sn, and corners with 4 Na (Na–S–Na 169 to 178°), 2 Sn and 6 Ge. Through its 6 S, Sn shares edges with 10 Na and 2 Ge, and corners with 4 Na and 2 Ge. Through its 3 S, Ge shares edges with 2 Na and 1 Sn, and corners with 8 Na and 1 Sn.", "The formation energy is relative to bcc Na, grey Sn, diamond Ge and orthorhombic S₈.", "No moments survive from a start with parallel spins.", "The band gap is indirect, from a point near k = (0.33, 0, −0.2) to a point near k = (0.33, 1, −0.24). The least direct gap lies at a point near k = (0.33, 1, −0.33). Here k is in the reciprocal axes of the conventional cell."]}, "run_times": {"relaxation_and_ground_state": ["The learned potential PET-MAD, first guess at the structure, which DFT may not use (13 atoms): 16 s on 4 vCPUs (Intel Xeon).", "r²SCAN single point, 3 runs (13 atoms): from 11 s (3×3×3 k-mesh) to 23 s (160 k-points) on 4 vCPUs (Intel Xeon 6975P-C), summing to 56 s.", "r²SCAN relaxation (13 atoms, 32 k-points, 7 steps): 19 s on 4 vCPUs (AMD EPYC 9R45).", "r²SCAN single point with band energies, 3 runs (13 atoms, 30 k-points): from 14 s (bands at 10 k-points) to 50 s (bands at 78 k-points) on 4 vCPUs (Intel Xeon), summing to 92 s.", "r²SCAN+SOC single point with band energies (13 atoms, 3×3×3 k-mesh, bands at 13 k-points): 24 s on 4 vCPUs (Intel Xeon 6975P-C).", "Together these used 14 vCPU-minutes."]}}